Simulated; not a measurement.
{"formula": "K3SbSe3", "space_group": "P2_13", "property": "phonon spectrum", "method": {"name": "harmonic phonons by finite displacements in r²SCAN+rVV10", "program": "The DFT code for the forces and phonopy 4.13 for the interpolation, with our own scripts for the force constants and sums", "known_error": "In our tests of r²SCAN on insulators without moments, the highest optical frequency at Γ, without any longitudinal shift, was typically 1.3% from the measured one (91 crystals) and the entropy at 298 K 1.2% (62), with nine in ten within about 6 and 4%, but one soft polar mode was 30% too low."}, "notes": ["The force constants are from frozen waves at 4 distinct wavevectors, on a superlattice that is at least 19 Å across.", "The LO–TO splitting is from Born charges and ε∞ found by perturbation theory with r²SCAN.", "The optical frequencies at Γ are without the shift of the longitudinal modes.", "The sums over the modes are given whether or not the crystal survives to each temperature, and leave out anharmonicity and thermal expansion.", "An instability between the calculated wavevectors could be missed, as could a weak one to a uniform strain.", "The Debye temperature is that of a Debye spectrum with the same mean frequency, and can lie far from the usual one, which rests on the sound waves.", "The dispersion's lines are in the reciprocal axes of the conventional cell, and run from Γ up to the wave that doubles the primitive cell. A point with * is interpolated, which is least sure for the lowest branches, and can make a real mode imaginary. At ζ = 0 the longitudinal modes have their shift for that direction.", "The values leave out spin–orbit coupling.", "The remaining notes are on the crystal's structure and ground state.", "The gap in r²SCAN+rVV10 is typically 20 to 30% too narrow, by our tests."], "structure": {"cell": {"a": 9.711}, "sites": [["K", "4a", 0.0751, 0.0751, 0.0751], ["K", "4a", 0.3138, 0.3138, 0.3138], ["K", "4a", 0.8203, 0.8203, 0.8203], ["Sb", "4a", 0.5313, 0.5313, 0.5313], ["Se", "12b", 0.0023, 0.2215, 0.3936]], "relaxed_in": "r²SCAN+rVV10", "starting_structure": "a measured one from the Crystallography Open Database"}, "values": {"has_imaginary_modes": false, "highest_frequency_cm-1": 227, "optical_frequencies_at_gamma_cm-1": [37, 37, 43, 43, 43, 44, 46, 46, 46, 51, 51, 51, 54, 58, 58, 71, 71, 71, 74, 74, 74, 80, 80, 82, 82, 82, 84, 84, 84, 88, 88, 88, 90, 90, 90, 95, 95, 95, 98, 98, 98, 108, 108, 108, 116, 122, 122, 122, 129, 129, 129, 132, 136, 136, 140, 140, 140, 142, 142, 145, 145, 145, 147, 147, 147, 154, 157, 157, 157, 207, 207, 210, 210, 210, 211, 211, 211, 217, 223, 223, 223], "highest_longitudinal_frequency_at_gamma_cm-1": 227, "frequencies_at_zone_boundary_cm-1": {"X": [25, 25, 26, 26, 39, 39, 41, 41, 47, 47, 48, 48, 52, 52, 58, 58, 62, 62, 64, 64, 72, 72, 76, 76, 77, 77, 82, 82, 85, 85, 86, 86, 87, 87, 90, 90, 90, 90, 94, 94, 97, 97, 101, 101, 106, 106, 113, 113, 118, 118, 127, 127, 127, 127, 133, 133, 136, 136, 139, 139, 140, 140, 146, 146, 148, 148, 153, 153, 156, 156, 162, 162, 206, 206, 208, 208, 211, 211, 216, 216, 224, 224, 225, 225], "M": [29, 29, 34, 34, 37, 37, 43, 43, 47, 47, 49, 49, 55, 55, 59, 59, 60, 60, 66, 66, 72, 72, 72, 72, 80, 80, 81, 81, 84, 84, 85, 85, 89, 89, 90, 90, 93, 93, 93, 93, 99, 99, 102, 102, 106, 106, 114, 114, 117, 117, 119, 119, 126, 126, 128, 128, 135, 135, 137, 137, 145, 145, 145, 145, 153, 153, 155, 155, 159, 159, 160, 160, 205, 205, 205, 205, 214, 214, 215, 215, 224, 224, 226, 226], "R": [35, 35, 35, 35, 40, 40, 40, 40, 53, 53, 53, 53, 56, 56, 56, 56, 60, 60, 60, 60, 73, 73, 73, 73, 80, 80, 80, 80, 84, 84, 84, 84, 94, 94, 94, 94, 94, 94, 94, 94, 100, 100, 100, 100, 109, 109, 109, 109, 118, 118, 118, 118, 123, 123, 123, 123, 132, 132, 132, 132, 151, 151, 151, 151, 155, 155, 155, 155, 160, 160, 160, 160, 203, 203, 203, 203, 214, 214, 214, 214, 226, 226, 226, 226]}, "dispersion_cm-1": {"(ζ, 0, 0)": {"ζ = 0": [0, 0, 0, 37, 37, 43, 43, 43, 44, 46, 46, 47, 51, 51, 51, 54, 58, 58, 71, 71, 71, 74, 74, 74, 80, 80, 82, 82, 82, 85, 85, 85, 88, 88, 88, 90, 90, 93, 95, 95, 98, 98, 98, 101, 107, 107, 108, 116, 123, 123, 123, 129, 129, 132, 132, 136, 136, 140, 140, 142, 142, 142, 145, 145, 145, 147, 147, 149, 154, 157, 157, 164, 207, 207, 210, 210, 211, 211, 211, 217, 223, 223, 223, 227], "ζ = 1/4*": [13, 14, 25, 34, 35, 40, 41, 43, 46, 47, 48, 48, 51, 52, 55, 55, 59, 60, 68, 69, 71, 74, 75, 76, 78, 79, 82, 82, 83, 84, 84, 86, 88, 89, 89, 89, 90, 93, 94, 94, 95, 99, 100, 102, 107, 107, 109, 116, 120, 122, 124, 125, 130, 131, 132, 133, 136, 137, 138, 140, 141, 141, 145, 146, 147, 148, 150, 152, 155, 156, 159, 163, 206, 207, 207, 210, 211, 211, 214, 217, 223, 223, 224, 226], "ζ = 1/2": [25, 25, 26, 26, 39, 39, 41, 41, 47, 47, 48, 48, 52, 52, 58, 58, 62, 62, 64, 64, 72, 72, 76, 76, 77, 77, 82, 82, 85, 85, 86, 86, 87, 87, 90, 90, 90, 90, 94, 94, 97, 97, 101, 101, 106, 106, 113, 113, 118, 118, 127, 127, 127, 127, 133, 133, 136, 136, 139, 139, 140, 140, 146, 146, 148, 148, 153, 153, 156, 156, 162, 162, 206, 206, 208, 208, 211, 211, 216, 216, 224, 224, 225, 225]}, "(ζ, ζ, 0)": {"ζ = 0": [0, 0, 0, 37, 37, 43, 43, 43, 44, 46, 46, 47, 51, 51, 51, 54, 58, 58, 71, 71, 71, 74, 74, 74, 80, 80, 82, 82, 82, 85, 85, 85, 88, 88, 88, 90, 90, 93, 95, 95, 98, 98, 98, 101, 107, 107, 108, 116, 123, 123, 123, 129, 129, 132, 132, 136, 136, 140, 140, 142, 142, 142, 145, 145, 145, 147, 147, 149, 154, 157, 157, 164, 207, 207, 210, 210, 211, 211, 211, 217, 223, 223, 223, 227], "ζ = 1/4*": [19, 20, 32, 33, 35, 39, 40, 43, 46, 47, 48, 48, 52, 53, 55, 57, 59, 62, 66, 67, 71, 74, 74, 76, 78, 79, 81, 83, 83, 84, 85, 86, 88, 89, 90, 90, 91, 93, 94, 94, 96, 99, 100, 103, 106, 106, 110, 116, 120, 121, 123, 123, 127, 128, 131, 132, 135, 136, 137, 139, 142, 143, 145, 146, 150, 152, 152, 152, 156, 158, 159, 162, 205, 206, 207, 208, 212, 213, 214, 217, 224, 224, 224, 226], "ζ = 1/2": [29, 29, 34, 34, 37, 37, 43, 43, 47, 47, 49, 49, 55, 55, 59, 59, 60, 60, 66, 66, 72, 72, 72, 72, 80, 80, 81, 81, 84, 84, 85, 85, 89, 89, 90, 90, 93, 93, 93, 93, 99, 99, 102, 102, 106, 106, 114, 114, 117, 117, 119, 119, 126, 126, 128, 128, 135, 135, 137, 137, 145, 145, 145, 145, 153, 153, 155, 155, 159, 159, 160, 160, 205, 205, 205, 205, 214, 214, 215, 215, 224, 224, 226, 226]}, "(ζ, ζ, ζ)": {"ζ = 0": [0, 0, 0, 37, 37, 43, 43, 43, 44, 46, 46, 47, 51, 51, 51, 54, 58, 58, 71, 71, 71, 74, 74, 74, 80, 80, 82, 82, 82, 85, 85, 85, 88, 88, 88, 90, 90, 93, 95, 95, 98, 98, 98, 101, 107, 107, 108, 116, 123, 123, 123, 129, 129, 132, 132, 136, 136, 140, 140, 142, 142, 142, 145, 145, 145, 147, 147, 149, 154, 157, 157, 164, 207, 207, 210, 210, 211, 211, 211, 217, 223, 223, 223, 227], "ζ = 1/4*": [24, 24, 34, 35, 36, 38, 42, 42, 46, 47, 48, 50, 53, 54, 55, 58, 59, 63, 64, 66, 71, 73, 73, 75, 79, 79, 81, 81, 83, 85, 85, 85, 87, 90, 90, 91, 91, 94, 94, 96, 97, 98, 100, 102, 105, 107, 111, 115, 118, 120, 122, 123, 125, 127, 128, 130, 132, 135, 136, 137, 143, 146, 147, 149, 151, 151, 152, 154, 157, 158, 159, 162, 205, 205, 206, 206, 213, 213, 214, 216, 224, 224, 225, 226], "ζ = 1/2": [35, 35, 35, 35, 40, 40, 40, 40, 53, 53, 53, 53, 56, 56, 56, 56, 60, 60, 60, 60, 73, 73, 73, 73, 80, 80, 80, 80, 84, 84, 84, 84, 94, 94, 94, 94, 94, 94, 94, 94, 100, 100, 100, 100, 109, 109, 109, 109, 118, 118, 118, 118, 123, 123, 123, 123, 132, 132, 132, 132, 151, 151, 151, 151, 155, 155, 155, 155, 160, 160, 160, 160, 203, 203, 203, 203, 214, 214, 214, 214, 226, 226, 226, 226]}}, "density_of_states": {"bin_width_cm-1": 20, "percent_of_modes": [1, 7, 13, 11, 20, 9, 12, 13, 2, 0, 10, 5]}, "mean_frequency_cm-1": 112, "mean_frequency_by_element_cm-1": {"K": 110, "Sb": 122, "Se": 111}, "debye_temperature_of_the_mean_frequency_K": 215, "widest_gap_cm-1": 39, "branch_groups": [{"branches": 72, "range_cm-1": [0, 164], "kinetic_energy_percent": {"K": 50, "Se": 40}}, {"branches": 8, "range_cm-1": [203, 217], "kinetic_energy_percent": {"Se": 56, "Sb": 42}}, {"branches": 4, "range_cm-1": [223, 227], "kinetic_energy_percent": {"Se": 63, "Sb": 35}}], "zero_point_energy_meV_per_atom": 20.8, "vibrational_free_energy_meV_per_atom": {"50 K": 19, "100 K": 12, "200 K": -17, "298 K": -57, "600 K": -225, "1000 K": -507}, "vibrational_entropy_J_per_K_mol_atoms": {"50 K": 8.1, "100 K": 19.4, "200 K": 34.6, "298 K": 44.1, "600 K": 61.3, "1000 K": 73.9}, "isochoric_heat_capacity_J_per_K_mol_atoms": {"50 K": 12.4, "100 K": 19.8, "200 K": 23.4, "298 K": 24.2, "600 K": 24.8, "1000 K": 24.9}, "isochoric_specific_heat_at_298_K_J_per_g_K": 0.356, "mean_on_site_force_constant_N_per_m": {"K": 31, "Sb": 152, "Se": 75}, "rms_displacement_along_one_axis_at_298_K_Å": {"K": 0.163, "Sb": 0.145, "Se": 0.15}, "rms_displacement_along_one_axis_at_0_K_Å": {"K": 0.067, "Sb": 0.045, "Se": 0.052}}, "ground_state": {"method": "r²SCAN+rVV10", "program": "dft", "energy_above_hull_meV_per_atom": 0, "magnetic_order": "none"}, "notes_on_the_results": {"notes": ["The zone's boundary is listed only where a wave doubles the cell. The softest mode there has 50% of its kinetic energy on Se, 30% on Sb and 20% on K, and moves the atoms mostly across the wavevector."]}, "run_times": {"this_property": ["r²SCAN+rVV10 single point (28 atoms, 16 k-points): 36 s on 4 vCPUs (AMD EPYC).", "r²SCAN+rVV10 single point, 63 runs: from 15 s (28 atoms, 16 k-points) to 90 s (56 atoms, 2×2×2 k-mesh) on 16 vCPUs, summing to 35 min.", "r²SCAN DFPT permittivity and Born charges with their ground state (28 atoms, 3×3×3 k-mesh, further k-points of its own for the field's response): 2.6 min on 4 vCPUs (Intel Xeon Platinum 8259CL).", "phonopy, phonon spectrum and thermal properties from given force constants (28 atoms): 3 s on 4 vCPUs (AMD EPYC).", "phonopy, phonon density of states from given force constants (28 atoms): 2 s on 4 vCPUs (AMD EPYC).", "phonopy, phonon dispersion from given force constants (28 atoms): 2 s on 4 vCPUs (AMD EPYC).", "Together these used 9.6 vCPU-hours."]}}